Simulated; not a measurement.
{"formula": "CrMn2Ir", "space_group": "P4/mmm", "property": "magnetocrystalline anisotropy and orbital moments", "method": {"name": "r²SCAN with spin–orbit coupling, in the projected form, by second variation, summed by tetrahedra, without the spins' canting", "program": "dft", "known_error": "On 20 ferromagnetic metals in our tests, given their measured structures and orders, it had the measured easy direction for 16 and the anisotropy constant within a factor of two for 10, but another order can reverse its sign. r²SCAN has no unique form for spins that can tilt. On 60 random magnets with small cells, in the DFT code but with smearing, older PAW data and coarser k-meshes, the spin–orbit part in its multicollinear form, which we trust less, differed from the projected form's by a median of 21%, and had the other sign for 6."}, "notes": ["In the calculated order, spins are opposed in all of the Cr–Mn pairs at 2.64 Å and in none of the Mn–Mn pairs at 2.92 Å. The real crystal's pattern can be another.", "With so heavy an element, second variation can be a third off a self-consistent result.", "The anisotropy is for 0 K, and includes the dipolar energy. We haven't tested the orbital moments against measurements.", "The remaining notes are on the crystal's structure and ground state.", "r²SCAN puts the magnetic metals Cr, Fe and Co too low in energy beside many of their compounds, so one that has been made can seem unstable, most of all where that element is among its competing phases.", "r²SCAN can give a metal moments that are too large, or that the real one lacks, and can choose the wrong order.", "r²SCAN's large moments on Mn made several metals' volumes over 5% too large in our tests."], "caution": "Some of these results are doubtful; see the notes after them.", "values": {"anisotropy_constant_MJ_per_m3": 0.22, "anisotropy_energy_meV_per_magnetic_atom": 0.026, "easy_axis": "c", "direction_is_clear_of_the_k_point_error": false, "spin_magnetisation_T": 0.95, "orbital_moments_μB": {"spins along c": {"Cr": 0.014, "Mn": 0.031, "Ir": 0.046}, "spins along [110]": {"Cr": -0.007, "Mn": 0.033, "Ir": 0.043}}}, "structure": {"cell": {"a": 4.133, "c": 3.282}, "sites": [["Cr", "1a", 0, 0, 0], ["Mn", "2e", 0, 0.5, 0.5], ["Ir", "1c", 0.5, 0.5, 0]], "relaxed_in": "r²SCAN", "starting_structure": "a calculated one from the Alexandria database"}, "ground_state": {"method": "r²SCAN", "program": "dft", "energy_above_hull_meV_per_atom": 7, "magnetic_order": "ferrimagnetic"}, "notes_on_the_results": {"notes": ["Spin–orbit coupling is added to the collinear state by second variation. In r²SCAN the spin moments within atomic spheres are Cr −3.15, Mn 3.70, Ir 0.49 μB. The magnetic atoms are taken to be those of Cr and Mn.", "The easy axis comes out as c. Spins at right angles to it, along [110], cost 0.0260 meV per magnetic atom more, so K = 0.223 MJ/m³, to within about 0.228 from the k-points and how they are summed. K is too near its error, so which direction is easier isn't settled.", "In meV per magnetic atom, the energy along [110] less that along c is made of +0.063 from spin–orbit coupling in second variation with smearing, −0.017 from removing the smearing and −0.020 from the dipolar fields between the atoms (without a sample's shape). Half the change in each element's spin–orbit energy is Cr −0.003, Mn −0.009, Ir +0.069. That splits what two elements cause together equally between them, and would add up to the first part if second order were exact.", "Orbital moments are means over a site's atoms, projected on orthogonalised (Löwdin) atomic orbitals, in second variation, and positive where parallel to the atom's spin.", "The anisotropy field 2|K|/M would be 0.59 T and the hardness 0.56, but no field, magnetic hardness or energy product is given as a value, since K's sign isn't settled.", "The dipolar part is summed over the spin density of the run without spin–orbit coupling. It leaves out each atom's field on itself, taking an atom to be all the points that lie nearest to it.", "In its projected form, r²SCAN sees the spin density only along the direction that is being tested, so a tilt of the spins away from that direction has no exchange field. Symmetry lets the spins cant when they lie along some of these directions. The projected form leaves out the energy of that canting, which can exceed the whole anisotropy, and reverse its sign.", "The finest k-mesh has 18,522 points. The directions' energies are summed on it by tetrahedra, which have no smearing but converge more slowly with the k-mesh. The density, the spin and orbital moments and the elements' shares have a Gaussian smearing of 0.1 eV. The PAW data and the cutoff, of 627 eV, are the defaults of the DFT code.", "The remaining notes are on the crystal's structure and ground state.", "The crystal's relaxation moved far from the starting structure.", "The crystal lies 7 meV per atom above another structure of this formula, one built by analogy with a form of CrMn₂Co, in space group Fm-3m."]}, "run_times": {"this_property": ["r²SCAN single point (4 atoms, 686 k-points, spin-polarised): 17 s on 4 vCPUs (Intel Xeon).", "NumPy and SciPy, dipolar sum over the spin density: 2 s on 4 vCPUs (Intel Xeon).", "r²SCAN single point with force-theorem magnetic anisotropy, continued from the converged state, 2 runs (4 atoms, 686 k-points, spin-polarised): 1.8 min (5,488-point k-mesh for the non-self-consistent bands) and 3.8 min (18,522-point k-mesh for the non-self-consistent bands) on 4 vCPUs (Intel Xeon).", "Together these used 23 vCPU-minutes."]}}